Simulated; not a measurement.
{"formula": "Bi2VSe4", "space_group": "C2/m", "property": "refractive index and optical absorption", "method": {"name": "r²SCAN+rVV10 by independent particles, moved to HSE06's gap, without excitons, local fields, phonons or spin–orbit coupling", "program": "dft", "known_error": "In our test on PbTe, whose gap spin–orbit coupling nearly closes, this method falsely made it a solar cell of 28% efficiency."}, "notes": ["Spin–orbit coupling, which is left out, may change the gap and this spectrum.", "HSE06 can open a false gap in a magnetic chalcogenide, pnictide or intermetallic compound of V, Cr, Fe, Co or Ni that is really a metal, or make a real gap far too wide: in one of our tests three times the measured one.", "The onsets share the error of HSE06's gap. In our tests on 44 magnetic insulators of 3d metals, HSE06 missed the measured gap, mostly an edge of absorption, by 0.7 eV on average, and was usually too wide.", "Coordinates of k are in the reciprocal axes of the conventional cell.", "The remaining notes are on the crystal's structure and ground state.", "The ground state's two gaps alone don't show whether spin–orbit coupling has inverted the bands.", "Without spin–orbit coupling, the gap in r²SCAN+rVV10 of a compound of Pb, Bi or Po can be far wider than the real one, as it is in PbTe and Bi₂Te₃.", "With spin–orbit coupling a gap in r²SCAN+rVV10 is usually too narrow, unless the bands are inverted, so it needn't be nearer the real one than the gap without.", "r²SCAN+rVV10 can choose the wrong magnetic order, or give one to a crystal that really has none."], "caution": "Some of these results are doubtful; see the notes after them.", "structure": {"cell": {"a": 13.018, "b": 4.021, "c": 15.328, "beta": 114.78}, "sites": [["Bi", "4i", 0.152, 0, 0.371], ["Bi", "4i", 0.209, 0, 0.8574], ["V", "2a", 0, 0, 0], ["V", "2d", 0, 0.5, 0.5], ["Se", "4i", 0.1496, 0, 0.5535], ["Se", "4i", 0.1593, 0, 0.1739], ["Se", "4i", 0.3872, 0, 0.0377], ["Se", "4i", 0.4873, 0, 0.3213]], "relaxed_in": "r²SCAN+rVV10", "starting_structure": "a guess, made by putting other elements into another crystal's structure, and relaxing or resizing it with learned potentials"}, "values": {"refractive_index_at_long_wavelengths": 3.41, "electronic_permittivity": 11.7, "refractive_index_at_589_nm": 3.79, "refractive_index_at_589_nm_by_polarisation": {"perpendicular to the ab plane": 3.28, "along a": 3.94, "along b": 4.1}, "birefringence_at_long_wavelengths": 0.248, "birefringence_at_589_nm": 0.816, "abbe_number": null, "onset_of_direct_absorption_at_1_per_μm_eV": 1.53, "onset_above_band_gap_eV": 0.23, "onset_of_direct_absorption_at_10_per_μm_eV": 1.88, "direct_absorption_at_589_nm_per_μm": 14, "efficiency_of_an_ideal_solar_cell_0.5_μm_thick_by_direct_absorption_percent": 27.4}, "ground_state": {"method": "r²SCAN+rVV10", "program": "dft", "energy_above_hull_meV_per_atom": 39, "magnetic_order": "ferromagnetic", "kind_of_order_is_decided_in_this_method": false}, "notes_on_the_results": {"notes": ["Spin–orbit coupling takes much of r²SCAN+rVV10's gap, so this spectrum, which lacks it, may be far from the real one.", "Every transition is moved up by 0.82 eV, which makes the least direct gap 1.32 eV, as in HSE06. That is also its band gap, to within 0.02 eV.", "The transition across r²SCAN+rVV10's least direct gap, at a point near k = (0.77, 0, −0.8), is weak: its Kane energy 2|p|²/m is 0.04 eV, as a mean over polarisations. The first transition at that point whose mean Kane energy is 1 eV or more lies 1.26 eV higher.", "Some polarisation reaches 1 per μm at 1.45 eV, and at 1.72 eV all of them do, a spread of 0.27 eV. The first polarisation lies at 46° from c and the last along a, 69° apart.", "Up to 8 eV, the mean ε₂, smoothed by 0.1 eV, has peaks of 5.4 at 2.0 eV and 20 at 4.1 eV.", "Light of 589 nm lies above the direct gap, so the index there is the real part of a complex one, which we haven't tested and which can change fast with the wavelength. The mean index doesn't rise from 656 nm to 486, where it is 4.12 and 3.79, so it has no Abbe number.", "Sunlight (AM1.5G) offers 35.7 mA/cm² above the band gap of 1.30 eV, of which a film 500 nm thick on a mirror, with no reflection at its front, absorbs 29.7. With only the radiative loss of a perfect absorber with that gap, a film's efficiency would be 27.4%. That is as uncertain as the absorption near the edge.", "The shift exceeds the gap that it corrects, so the strength of the absorption near the edge is uncertain. Where that absorption is strong, the index is uncertain too, even at long wavelengths. In a magnet one shift for all transitions is crude, and those within an ion's own shell, which colour many such crystals, are missing. With Bi, spin–orbit coupling could lower the edge by anything from almost nothing to about 1.2 eV, and no value from this spectrum is corrected for that. If p, d or f levels of Bi form a band edge, spin–orbit coupling mixes them, which can brighten a weak or forbidden transition, though not one that parity forbids, and can shrink the spread between polarisations.", "The remaining notes are on the crystal's structure and ground state.", "The magnetic order is undecided, since the lowest states are too close to rank with confidence.", "The gap depends on the order: in r²SCAN+rVV10 and on the same k-points, another state, with opposed spins and no net moment, has a gap that is 0.06 eV wider."]}, "run_times": {"this_property": ["HSE06 single point with band energies (14 atoms, 25 k-points, bands at 12 k-points, spin-polarised): 71 s on 16 vCPUs (AMD EPYC).", "r²SCAN+rVV10 single point with independent-particle optics (14 atoms, 120 k-points, 60-point k-mesh for the optics, 186 bands, k·p interpolation between the k-points, spin-polarised): 64 s on 16 vCPUs (AMD EPYC).", "r²SCAN+rVV10 single point with independent-particle optics (14 atoms, 120 k-points, 1 k-point for the optics, 29 empty bands, spin-polarised): 58 s on 16 vCPUs (AMD EPYC).", "Together these used 51 vCPU-minutes."]}}